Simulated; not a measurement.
{"formula": "Ag4Au2In", "space_group": "C2/m", "property": "relaxed structure and formation energy", "method": {"name": "r²SCAN", "program": "dft", "known_error": "On alloys and other crystals with few anions or none in our tests, it missed measured formation enthalpies by 0.05 eV per atom and volumes by 1.5% on average. Its competing phases and elements may have used any of our builds. Put on one zero, their energies agreed within 0.13 meV per atom in nine of ten, but about one magnetic run in fifty ended in another state."}, "notes": ["A learned potential took the relaxation's first steps, and DFT finished it. No distortion of lower symmetry was looked for, except any that an order of spins or orbitals brings, so the crystal may be unstable against one.", "The values with spin–orbit coupling rest on a further run, with no atom moved. All the others leave it out.", "The hull is built from a list of measured and predicted phases of these elements, in the same method. Most of those were relaxed by a learned potential and then loosely by DFT, which in a few left the potential's cell as it was.", "In our tests the cohesive energies of 22 transition metals missed by 0.4 eV per atom on average, and a compound carries its elements' errors in proportion.", "The states at the Fermi level are averaged over about 0.1 eV.", "The formation energy is relative to fcc Ag, fcc Au and tetragonal In.", "Our list of phases has no other structure of this formula, so none was compared."], "values": {"formation_energy_eV_per_atom": -0.019, "energy_above_hull_meV_per_atom": 97, "cohesive_energy_eV_per_atom": 2.98, "band_gap_eV": 0.0, "states_at_fermi_level_per_eV_per_atom": 0.31, "unenhanced_sommerfeld_coefficient_mJ_per_K2_per_mol_of_atoms": 0.72, "density_g_per_cm3": 11.47, "volume_Å3_per_atom": 19.45, "magnetic_order": "none", "formation_energy_with_spin_orbit_eV_per_atom": -0.018, "band_gap_with_spin_orbit_eV": 0.0, "states_at_fermi_level_with_spin_orbit_per_eV_per_atom": 0.31, "dimensions_of_bonding": 3, "is_polar": false, "nearest_neighbours_Å": {"Au–In": 2.69, "Ag–Ag": 2.74}, "neighbours": {"Ag": "6 Ag (4 at 2.74 to 2.98 and 2 at 3.36 Å), 4 Au (3 at 2.79 to 2.87 and 1 at 3.22 Å) and 2 In at 2.93 and 3.27 Å", "Au": "1 In at 2.69 Å, 8 Ag (6 at 2.79 to 2.87 and 2 at 3.22 Å) and 1 Au at 2.91 Å", "In": "2 Au at 2.69 Å and 8 Ag (4 at 2.93 and 4 at 3.27 Å)"}, "lowest_mixture_of_other_formulas": [{"formula": "Ag3Au", "space_group": "Pm-3m", "share_of_atoms": 0.762, "formation_energy_eV_per_atom": -0.059, "structure_is_from": "the Materials Project"}, {"formula": "AuIn2", "space_group": "Fm-3m", "share_of_atoms": 0.143, "formation_energy_eV_per_atom": -0.312, "structure_is_from": "the Materials Project"}, {"formula": "AuIn", "space_group": "Cmcm", "share_of_atoms": 0.095, "formation_energy_eV_per_atom": -0.28, "structure_is_from": "our own calculations"}], "energy_above_that_mixture_meV_per_atom": 97}, "structure": {"cell": {"a": 6.624, "b": 8.952, "c": 4.6, "beta": 93.27}, "sites": [["Ag", "8j", 0.1341, 0.2817, 0.7513], ["Au", "4i", 0.3331, 0, 0.6923], ["In", "2a", 0, 0, 0]], "relaxed_in": "r²SCAN", "before_relaxation": {"source": "a calculated one from the Alexandria database", "space_group": "C2/m", "cell": {"a": 6.925, "b": 9.003, "c": 4.52, "beta": 92.43}, "sites": [["Ag", "8j", 0.1345, 0.2835, 0.7509], ["Au", "4i", 0.338, 0, 0.7116], ["In", "2a", 0, 0, 0]]}}, "notes_on_the_results": {"notes": ["No lower state came from starting with parallel spins."]}, "run_times": {"relaxation_and_ground_state": ["The learned potential PET-MAD, first guess at the structure, which DFT may not use (7 atoms): 14 s on 4 vCPUs (AMD EPYC).", "r²SCAN single point, 5 runs (7 atoms): from 11 s (64 k-points, spin-polarised) to 34 s (648 k-points) on 4 vCPUs (AMD EPYC), summing to 1.7 min.", "r²SCAN relaxation, 2 runs (7 atoms): 22 s (648 k-points, 7 steps) and 24 s (288 k-points, 12 steps) on 16 vCPUs (AMD EPYC).", "r²SCAN single point with band energies (7 atoms, 360 k-points, bands at 447 k-points): 13 s on 16 vCPUs (AMD EPYC).", "r²SCAN single point with density of states (7 atoms, 192 k-points, 1,536-point k-mesh for the density of states): 9 s on 16 vCPUs (AMD EPYC).", "r²SCAN+SOC single point with density of states (7 atoms, 192 k-points, 1,536-point k-mesh for the density of states): 44 s on 16 vCPUs (AMD EPYC).", "Together these used 38 vCPU-minutes."]}}